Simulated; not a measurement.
{"formula": "Li2MgPd3O8", "space_group": "R-3m", "property": "refractive index and optical absorption", "method": {"name": "r²SCAN by independent particles, moved to HSE06's gap, without excitons, local fields, phonons or spin–orbit coupling", "program": "dft", "known_error": "In our tests on 54 crystals with direct gaps over 1.2 eV, it missed the refractive index measured below the gap by 3% on average, while Abbe numbers were about a quarter too high, and absorption near the edge was often only half the measured."}, "notes": ["If this gap lies between the filled and the empty d levels of Pd, excitations within that shell can absorb light far below it.", "The onsets share the error of HSE06's gap. We have no test on such crystals, and in our tests on nine compounds of Pd, Pt or Ir without moments, none an oxide, fluoride or chloride, HSE06 missed the measured gap by 0.3 eV on average, either way.", "Coordinates of k are in the reciprocal axes of the conventional cell.", "The remaining notes are on the crystal's structure and ground state.", "In our tests on compounds of Rh, Ir, Pd, Pt or Au with oxygen or a halogen, the gap in r²SCAN was typically 30 to 50% narrower than HSE06's, which may itself be too wide."], "caution": "Some of these results are doubtful; see the notes after them.", "structure": {"cell": {"a": 6.006, "c": 14.638}, "sites": [["Li", "6c", 0, 0, 0.3898], ["Mg", "3a", 0, 0, 0], ["Pd", "9d", 0.5, 0, 0.5], ["O", "6c", 0, 0, 0.2369], ["O", "18h", 0.1523, 0.8477, 0.09]], "relaxed_in": "r²SCAN", "starting_structure": "a guess, made by putting other elements into another crystal's structure, and relaxing or resizing it with learned potentials"}, "values": {"refractive_index_at_long_wavelengths": 2.41, "electronic_permittivity": 5.8, "refractive_index_at_589_nm": 2.55, "refractive_index_at_589_nm_by_polarisation": {"across c": 2.62, "along c": 2.42}, "birefringence_at_long_wavelengths": 0.186, "birefringence_at_589_nm": 0.2, "abbe_number": 13, "onset_of_direct_absorption_at_1_per_μm_eV": 3.09, "onset_above_band_gap_eV": 0.19, "onset_of_direct_absorption_at_10_per_μm_eV": 3.72, "direct_absorption_at_589_nm_per_μm": 0, "efficiency_of_an_ideal_solar_cell_0.5_μm_thick_by_direct_absorption_percent": 4.1}, "ground_state": {"method": "r²SCAN", "program": "dft", "energy_above_hull_meV_per_atom": 0, "magnetic_order": "none"}, "notes_on_the_results": {"notes": ["Every transition is moved up by 1.48 eV, which makes the least direct gap 2.91 eV, as in HSE06. That is also its band gap.", "The transition across r²SCAN's least direct gap, at a point near k = (0, 0.45, 1.05), is weak: its Kane energy 2|p|²/m is 0.03 eV, as a mean over polarisations (0.01 across c and 0.07 along c). The first transition at that point whose mean Kane energy is 1 eV or more lies 1.51 eV higher.", "Some polarisation reaches 1 per μm at 2.92 eV, and at 3.26 eV all of them do, a spread of 0.34 eV. By axis, it is first reached at 3.26 eV across c and 2.92 eV along c.", "Up to 10 eV, the mean ε₂, smoothed by 0.1 eV, has peaks of 13 at 5.3 eV, 10 at 6.0 eV and 2.3 at 8.9 eV.", "Sunlight (AM1.5G) offers 2.4 mA/cm² above the band gap of 2.91 eV, of which a film 500 nm thick on a mirror, with no reflection at its front, absorbs 1.7. With only the radiative loss of a perfect absorber with that gap, a film's efficiency would be 4.1%. That is as uncertain as the absorption near the edge.", "The shift exceeds the gap that it corrects, so the strength of the absorption near the edge is uncertain."]}, "run_times": {"this_property": ["HSE06 single point with band energies (14 atoms, 98 k-points, bands at 4 k-points): 21 s on 16 vCPUs (AMD EPYC).", "r²SCAN single point with independent-particle optics (14 atoms, 5×5×5 k-mesh, 111 bands, k·p interpolation between the k-points): 48 s on 4 vCPUs (Intel Xeon).", "r²SCAN single point with independent-particle optics (14 atoms, 5×5×5 k-mesh, 1 k-point for the optics, 33 empty bands): 10 s on 4 vCPUs (Intel Xeon).", "Together these used 9.5 vCPU-minutes."]}}